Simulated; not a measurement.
{"formula": "CsCl", "space_group": "Fm-3m", "property": "infrared spectrum", "method": {"name": "r²SCAN+rVV10, from the harmonic vibrations at Γ and the Born charges, with the response to a field in r²SCAN", "program": "dft", "known_error": "In our tests of r²SCAN on 200 measured infrared and Raman lines of 41 crystals, half of the frequencies were within 1.6% and nine in ten within 7%, soft ones worst, but no intensity was compared with a measurement."}, "notes": ["By symmetry, the optical modes are T1u, seen in infrared spectra alone.", "The lines are at their harmonic, transverse frequencies. Stability away from Γ wasn't calculated. Intensities are areas, averaged over directions and for a mole of the formula as it's written. A relative one has the largest as 100. Only the main shares of the kinetic energy are given.", "The remaining notes are on the crystal's structure and ground state.", "A real form can lie above another if it is made at high pressure or temperature. DFT can also misrank two forms, as r²SCAN puts rutile above anatase, and hcp Co above bcc.", "The gap of a halide in r²SCAN+rVV10 is typically 25 to 35% too narrow, by our tests."], "values": {"infrared_active_lines": 1, "strongest_line_cm-1": 110, "its_intensity_km_per_mol": 160, "total_intensity_km_per_mol": 160, "highest_polar_longitudinal_frequency_cm-1": 161, "lines": [{"frequency_cm-1": 110, "symmetry": "T1u", "relative_intensity": 100, "raman_active": false, "kinetic_energy": "Cl 79%, Cs 21%"}]}, "measured": ["Measured on CsCl (CsCl type, Pm-3m): zone-centre LO phonon 165 cm⁻¹ (infrared reflectivity oscillator fit)."], "structure": {"cell": {"a": 6.923}, "sites": [["Cs", "4a", 0, 0, 0], ["Cl", "4b", 0.5, 0.5, 0.5]], "relaxed_in": "r²SCAN+rVV10", "starting_structure": "a calculated one from the Materials Project"}, "ground_state": {"method": "r²SCAN+rVV10", "program": "dft", "energy_above_hull_meV_per_atom": 39, "magnetic_order": "none"}, "notes_on_the_results": {"notes": ["The Born charges, as means over directions and each element's atoms, are 1.24 for Cs and −1.24 for Cl. A flat surface's strongest phonon polariton, at which the permittivity is −1, lies at 147 cm⁻¹.", "The remaining notes are on the crystal's structure and ground state.", "The crystal lies 39 meV per atom above another structure of this formula, a measured one (COD 9008789) in space group Pm-3m."]}, "run_times": {"this_property": ["r²SCAN+rVV10 finite-difference Γ-point phonons with their ground state (2 atoms, 5×5×5 k-mesh): 11 s on 4 vCPUs (Intel Xeon).", "r²SCAN DFPT permittivity and Born charges with their ground state (2 atoms, 5×5×5 k-mesh, further k-points of its own for the field's response): 8 s on 4 vCPUs (AMD EPYC).", "Together these used 76 vCPU-seconds."]}}